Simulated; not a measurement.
{"formula": "Li2(UO2)3(P2O7)2", "space_group": "P-1", "property": "spin–orbit splittings at the band edges", "method": {"name": "r²SCAN with spin–orbit coupling", "program": "dft", "known_error": "In our tests on 11 semiconductors with no atom heavier than tellurium, r²SCAN's split-off energies were typically 5% under the measured ones (in Carrier and Wei, arXiv:cond-mat/0403409), while its gaps are usually too narrow, and its spin splittings have had only one test against measurement (Sakano et al., arXiv:1205.3005)."}, "notes": ["The bands, and so the gap, were made self-consistent with spin–orbit coupling, with no atom moved.", "The crystal has an inversion, which with time reversal keeps every level twofold, so no band's spins are split.", "Coordinates of k are in the reciprocal axes of the conventional cell.", "The remaining notes are on the crystal's structure and ground state.", "Where empty 5f levels set the gap, that in r²SCAN can be far narrower than a hybrid functional's, and we haven't tested it against measurement.", "With spin–orbit coupling a gap in r²SCAN is usually too narrow, so it needn't be nearer the real one than the gap without."], "structure": {"cell": {"a": 5.339, "b": 6.741, "c": 12.587, "alpha": 95.19, "beta": 99.17, "gamma": 110.84}, "sites": [["Li", "2i", 0.3853, 0.4304, 0.1888], ["U", "1a", 0, 0, 0], ["U", "2i", 0.1165, 0.6549, 0.3689], ["P", "2i", 0.0087, 0.1692, 0.3567], ["P", "2i", 0.4792, 0.0776, 0.8142], ["O", "2i", 0.0145, 0.3112, 0.4598], ["O", "2i", 0.0623, 0.2754, 0.0468], ["O", "2i", 0.1125, 0.992, 0.3726], ["O", "2i", 0.1537, 0.3271, 0.2869], ["O", "2i", 0.2266, 0.4509, 0.7104], ["O", "2i", 0.2831, 0.1201, 0.8795], ["O", "2i", 0.3094, 0.9365, 0.6991], ["O", "2i", 0.3194, 0.7176, 0.2122], ["O", "2i", 0.3769, 0.0586, 0.1324], ["O", "2i", 0.4534, 0.7471, 0.445]], "relaxed_in": "r²SCAN", "starting_structure": "a calculated one from the Materials Project"}, "values": {"r²SCAN_gap_without_the_coupling_eV": 2.69, "r²SCAN_gap_with_the_coupling_eV": 2.39, "valence_top_at": "near k = (0.45, −0.54, 0.33)", "conduction_bottom_at": "near k = (−0.29, 0.29, 0.04)", "valence_spin_splitting_meV": 0, "valence_spin_splitting_coefficient_α_eV_Å": 0, "conduction_spin_splitting_meV": 0, "conduction_spin_splitting_coefficient_α_eV_Å": 0}, "ground_state": {"method": "r²SCAN", "program": "dft", "energy_above_hull_meV_per_atom": 0, "magnetic_order": "none"}, "notes_on_the_results": {"notes": ["Without the coupling, the conduction edge at the zone-boundary point k = (0.5, 0, −0.5) has three levels within 36 meV. With it, the second pair of levels there lies 56 meV higher than the first, and the third 73 meV higher. The closest fit to one threefold level has a split-off energy of 56 meV. That doesn't count as a value, since they may be unrelated f levels of U.", "Without the coupling, the valence edge isn't a threefold level that lies clear of the other bands, so it gets no split-off energy."]}, "run_times": {"this_property": ["r²SCAN+SOC single point with band energies (29 atoms, 24 k-points, with a search for the band edges over many further k-points): 27 min on 16 vCPUs (AMD EPYC)."]}}